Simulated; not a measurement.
{"formula": "NaBeAsO4", "space_group": "I-4", "property": "band gap under pressure", "method": {"name": "r²SCAN, from cells of slightly less and more volume with the shape and atoms relaxed, at 0 K", "program": "dft", "known_error": "In our tests of r²SCAN on nine mostly stiff crystals without moments, the gap's dE/d ln V was on average 1.0 eV from the measured one and its dE/dP 7 meV per GPa, though a soft crystal's error per GPa can be many times that."}, "notes": ["The remaining notes are on the crystal's structure and ground state.", "The gap in r²SCAN is typically 20 to 30% too narrow, by our tests."], "structure": {"cell": {"a": 4.886, "c": 7.059}, "sites": [["Na", "2a", 0, 0, 0], ["Be", "2c", 0, 0.5, 0.25], ["As", "2b", 0, 0, 0.5], ["O", "8g", 0.1403, 0.2514, 0.3684]], "relaxed_in": "r²SCAN", "starting_structure": "a calculated one from the Alexandria database"}, "values": {"gap_slope_with_pressure_meV_per_GPa": 53.6, "gap_slope_with_log_volume_eV": -3.45, "least_direct_gap_slope_with_log_volume_eV": -5.08, "hydrostatic_bulk_modulus_GPa": 64.5}, "ground_state": {"method": "r²SCAN", "program": "dft", "energy_above_hull_meV_per_atom": 0, "band_gap_eV": 5.25, "magnetic_order": "none"}, "notes_on_the_results": {"notes": ["With 2% less and more volume (steps of 0.02 in ln V), and the shape and atoms relaxed, the pressure changes by +1.32 and −1.26 GPa, which is a bulk modulus of 64.5 GPa. Each 1% of volume changes a by 0.25% and c by 0.50%.", "The r²SCAN gap changes by +70 meV when squeezed and by −69 meV when stretched, so dE/d ln V is −3.45 eV and dE/dP is 53.6 meV per GPa.", "The least direct gap changes by +101 meV when squeezed and by −102 meV when stretched, so its dE/d ln V is −5.08 eV and its dE/dP is 78.9 meV per GPa."]}, "run_times": {"this_property": ["r²SCAN relaxation in a fixed cell, 7 runs (7 atoms, 432 k-points): from 15 s (2 steps) to 23 s (3 steps) on 4 vCPUs (Intel Xeon), summing to 2.2 min.", "r²SCAN single point with band energies, 3 runs (7 atoms, 5×5×5 k-mesh, bands at 42 k-points): 10 s each on 4 vCPUs (Intel Xeon), summing to 30 s.", "Together these used 11 vCPU-minutes."]}}